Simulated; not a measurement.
{"formula": "V4CrRu5", "space_group": "P4/mmm", "property": "magnetic ground state among collinear orders", "method": {"name": "r²SCAN", "program": "dft", "known_error": "On metals of V to Ni other than oxides and halides in our tests, it told rightly whether a magnet has a net moment or is an antiferromagnet in 82 of 96, made strong magnets' net moments 14% too large on average, and gave moments to 13 of 22 that have no magnetic order. Its competing phases and elements may have used any of our builds. Put on one zero, their energies agreed within 0.13 meV per atom in nine of ten, but about one magnetic run in fifty ended in another state."}, "notes": ["The moments are spins alone, and a site's is that within a sphere whose radius is about 0.4 of its atom's shortest bond.", "A label such as V1 counts that element's sites, in the structure's order.", "The polarisation is averaged over about 0.1 eV.", "Moments that are too large can reverse the polarisation's sign, as they do in iron.", "r²SCAN puts the magnetic metals Cr, Fe and Co too low in energy beside many of their compounds, so one that has been made can seem unstable, most of all where that element is among its competing phases.", "In our tests r²SCAN made most magnetic metals' net moments too large, a few by over half. A weak moment can be several times too large, and even a large one may not be real."], "caution": "Some of these results are doubtful; see the notes after them.", "values": {"magnetic_order": "ferrimagnetic", "kind_of_order_is_decided_in_this_method": true, "net_moment_μB_per_formula_unit": 1.12, "magnetisation_T": 0.096, "site_moments_μB": {"V1": [0.53, -0.25], "V2": [0.63, 0.49], "Cr": [3.21, -3.21], "Ru1": -0.05, "Ru2": -0.06, "Ru3": -0.12}, "spin_polarisation_at_fermi_level_percent": 28, "list_of_orders": [{"order": "parallel spins", "energy_meV_per_magnetic_atom": 0}, {"order": "spins opposed in none of the Cr–Cr pairs at 3.00 Å, none at 4.24 Å and half at 15.04 Å", "energy_meV_per_magnetic_atom": 5.0}, {"order": "spins opposed in none of the Cr–Cr pairs at 3.00 Å, none at 4.24 Å and all at 15.04 Å", "energy_meV_per_magnetic_atom": 10.4}, {"order": "spins opposed in all of the Cr–Cr pairs at 3.00 Å, none at 4.24 Å and none at 15.04 Å", "energy_meV_per_magnetic_atom": 16.6}, {"order": "the ground state's order (spins opposed in all of the Cr–Cr pairs at 3.00 Å, none at 4.24 Å and all at 15.04 Å)", "energy_meV_per_magnetic_atom": 18.9}]}, "structure": {"cell": {"a": 2.992, "c": 15.144}, "sites": [["V", "2g", 0, 0, 0.1977], ["V", "2g", 0, 0, 0.3999], ["Cr", "1a", 0, 0, 0], ["Ru", "1d", 0.5, 0.5, 0.5], ["Ru", "2h", 0.5, 0.5, 0.1137], ["Ru", "2h", 0.5, 0.5, 0.3037]], "relaxed_in": "r²SCAN", "starting_structure": "a calculated one from the Alexandria database"}, "ground_state": {"method": "r²SCAN", "program": "dft", "energy_above_hull_meV_per_atom": 37}, "notes_on_the_results": {"notes": ["By their coarse meshes of k-points, the list's energies can be several meV off.", "Spins are opposed in all of the Cr–Cr pairs at 2.99 Å and in none of the Cr–V1 pairs at 2.99 Å.", "This is the lowest state found from ten collinear starts. The list's distances and energies, per magnetic atom, are from rougher runs with fewer k-points, on the structure relaxed from parallel spins. With the two compared states relaxed and with the full k-points, this state lies 6.3 meV per magnetic atom below parallel spins. The list leaves out further states, from +40 up. The atoms that count as magnetic here are half of the V and all of the Cr.", "This order ends lower than in the list, after a relaxation that shifts atoms by up to 0.07 Å."]}}